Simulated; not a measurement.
{"formula": "Mg4Ru", "space_group": "I4/m", "property": "Bader charges", "method": {"name": "r²SCAN, with Bader's analysis of the density", "program": "our DFT code", "known_error": "In our tests on over 100 crystals, our DFT code's and VASP's mean charges of an element differed by 0.01 e in the median, and by about 0.3 e at most, in perchlorates, where our DFT code's match a calculation with all the electrons."}, "notes": ["A Bader charge is not an oxidation state: in a salt it's usually smaller, and in an alloy it also counts how the atoms share the space.", "Our own script averages the atoms' charges, and gives any maximum of the density on a bond between two like atoms of a non-metal or metalloid to those atoms.", "Electrons between the atoms, as in an electride, count as an atom's unless the density has a maximum there."], "caution": "The crystal's structure or ground state is in some doubt; see the notes after the results.", "values": {"mean_charges_e": {"Mg": 1.31, "Ru": -5.22}, "mean_basin_volumes_Å3": {"Mg": 8.7, "Ru": 58.8}}, "structure": {"cell": {"a": 7.423, "c": 3.39}, "sites": [["Mg", "8h", 0.2297, 0.4135, 0], ["Ru", "2a", 0, 0, 0]], "relaxed_in": "r²SCAN", "starting_structure": "a calculated one from the Alexandria database"}, "ground_state": {"method": "r²SCAN", "program": "our DFT code", "energy_above_hull_meV_per_atom": 51, "magnetic_order": "none"}, "notes_on_the_results": {"notes": ["The remaining notes are on the crystal's structure and ground state.", "The crystal's relaxation moved far from the starting structure."]}, "run_times": {"this_property": ["Our DFT code, r²SCAN single point with Bader charges (5 atoms, 1,029 k-points): 13 s on 4 vCPUs (AMD EPYC)."]}}